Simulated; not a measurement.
{"material": "P4₂/ncm AuBr(001) on P-4m2 InGaAs₂(001) [zincblende (100)]", "family": "junctions of semiconductors and insulators", "design": {"substrate": "InGaAs2", "film": "AuBr", "fit": 1}, "method": "One abrupt interface between two stoichiometric slabs in vacuum, at 0 K, with the film strained to the substrate. Indices are on the axes of each space group's standard setting. Each crystal was relaxed beforehand in r²SCAN+rVV10 in VASP. The learned potential PET-MAD ranked its faces and endings, and with D3 chose the arrangement, and but for magnetic metals and some other magnets set the film's thinning and inner displacements and each slab's far face, which DFT holds as they are. r²SCAN+rVV10 in our DFT code (PAW, 480 eV, dipole correction) relaxed up to 6 Å on each side of the interface, and the same atoms of each slab alone, for up to three pairs of endings. The values are those of the pair with the highest work of separation less the cost of its two cuts, which is the potential's less what the bare slabs gain in DFT. Band edges are those of the unstrained bulk crystals in HSE06, plus any spin–orbit shift from r²SCAN in VASP, lined up by the atoms' potentials in each slab's middle, and followed to the interface along any field there.", "check_against_measurements": {"summary": "The valence offsets were compared with published measurements on 103 pairs, whatever face was measured, and the conduction offsets on 40, many of them derived from measured gaps. They were 0.91 and 0.93 eV off (root mean square). Half of the valence offsets were within 0.38 eV, but 19 missed by over 1 eV, and the worst by 3.9 eV. Sorted afterwards, those with a face that is said to be made neutral by a partly filled plane, or with a warning of a field, did no better than predicting no change, and those with a gap of over 6 eV were about 1.2 eV off. The work and the dipole are unchecked. About a fifth of the library was added after this comparison: most of its magnets, ordered alloys and semimetals, every crystal of over 24 atoms, and those with Pr, Nd or a noble gas.", "properties": {"valence offset": {"bar": "missed, with a mean error in a change of 0.92 eV, against a bar of 0.35 and 1.76 for predicting no change", "least_change_taken_as_resolved": "0.95 eV"}, "conduction offset": {"bar": "missed, with a mean error in a change of 0.70 eV, against a bar of 0.35 and 1.42 for predicting no change", "least_change_taken_as_resolved": "0.95 eV"}}}, "warnings": ["Under this face, InGaAs₂'s ordered cell has planes with unlike shares of In and Ga, where a random alloy's are alike. So its bare levels and the values belong to this ordering and ending, and needn't be the alloy's.", "InGaAs₂ is a small ordered cell, which stands for a crystal whose mixed atoms are usually disordered. Its gap and band edges may differ from a random one's by a few tenths of an eV.", "Nothing tests how far the two crystals would react in time, or whether this interface could be grown. Other faces, endings or oxygen contents can give very different values."], "caution": "Some of these results are doubtful; see the notes after them.", "substrate": {"formula": "InGaAs2", "space_group": "P-4m2", "lattice_lengths_A": [4.129, 4.129, 5.929], "face": "(001)", "cells_in_the_ending": 2, "outer_planes_before_relaxing": "Ga, As₂ at 1.4 Å, In₂ at 3.0 Å", "on_the_relaxed_bare_face": "each element's outermost atom lies at a depth of 0.0 Å for Ga, 0.0 Å for As and 1.7 Å for In", "hse06_gap_eV": 0.56, "r2scan_rvv10_gap_without_spin_orbit_coupling_eV": 0.33, "spin_orbit_coupling_included": true, "bare_ionisation_energy_eV": 4.89, "bare_electron_affinity_eV": 4.33}, "film": {"formula": "AuBr", "space_group": "P4_2/ncm", "lattice_lengths_A": [4.184, 4.184, 12.564], "face": "(001)", "cells_in_the_ending": 1, "outer_planes_before_relaxing": "Br, Au₂ at 2.0 Å", "on_the_relaxed_bare_face": "each element's outermost atom lies at a depth of 0.0 Å for Br and 2.0 Å for Au", "note": "The lattice lengths are the unstrained crystal's, and the bare levels the strained film's.", "hse06_gap_eV": 2.5, "r2scan_rvv10_gap_without_spin_orbit_coupling_eV": 1.82, "spin_orbit_coupling_included": true, "bare_ionisation_energy_eV": 5.82, "bare_electron_affinity_eV": 3.32}, "fit": "2 cells of AuBr(001) on 2 of InGaAs₂(001), with [1-10] along [110], in 34.1 Å² and 56 atoms; the film is strained by −1.3% and −1.3% in the plane and +1.6% along its normal", "values": {"valence_offset_eV": -1.41, "conduction_offset_eV": 0.54, "work_of_separation_J_per_m2": 0.3, "shortest_distance_across_A": 3.29, "interface_dipole_eV": -0.47, "alignment": "straddling (type I), with the lower conduction edge in InGaAs₂ and the higher valence edge in InGaAs₂"}, "standard_errors": {"work_of_separation_J_per_m2": 0.01, "valence_offset_eV": 0.18, "conduction_offset_eV": 0.18, "shortest_distance_across_A": 0.02}, "definitions": {"valence_offset_eV": "The film's valence edge less the substrate's.", "conduction_offset_eV": "The film's conduction edge less the substrate's.", "work_of_separation_J_per_m2": "The energy to part the interface into two relaxed slabs, with the film still strained.", "shortest_distance_across_A": "The shortest distance between an atom of the substrate and one of the film.", "interface_dipole_eV": "How far joining raises the film's levels against the substrate's, from where a common vacuum level puts them.", "standard_errors": "Rough allowances for tied endings, a field in a slab, charge in r²SCAN's bands or a semimetal's gap on the k-mesh. They aren't statistical, and leave out the method's own error."}, "search": ["the learned potential PET-MAD, with D3's dispersion, relaxed 32 placings of 2 pairs of endings, and has a work of separation of 0.32 J/m² for this one", "InGaAs₂(001) is made neutral by a partly filled outer plane, and ends, before relaxing and in 2 cells of its face, in Ga, As₂ at 1.4 Å, In₂ at 3.0 Å", "AuBr ends, before relaxing and in one cell of its face, in Br, Au₂ at 2.0 Å", "InGaAs₂'s indices are on its ordered cell's axes, and its (001) is the (100) face of its parent zincblende"], "other_endings": ["in the same DFT with InGaAs₂ ending in In, As₂ at 1.6 Å, Ga₂ at 3.0 Å, which ranks 0.01 J/m² behind: valence offset −1.76 eV, conduction offset +0.19 eV, dipole −0.46 eV and work of separation 0.32 J/m², with a bare ionisation energy of 4.53 eV for InGaAs₂ and Br–In nearest across (its joined cell's furthest atom, of In, moved 1.13 Å)", "another pair of endings ties with the first, in this ranking or in the potential's alone, so its values could have come first"], "bonding": "shortest distance across 3.29 Å (Br–Ga, the film's atom first); contacts within 1.17 times their covalent radii and 0.7 Å of both atoms' shortest: none", "structure": {"cell_A": [[4.129, 4.129, 0.0], [-4.129, 4.129, 0.0], [0.0, 0.0, 53.76]], "symbols": "Ga As As In In As As Ga Ga As As In In As As Ga Ga As As In In As As Ga Ga As As In In As As Ga Br Au Au Br Br Au Au Br Br Au Au Br Br Au Au Br Br Au Au Br Br Au Au Br", "substrate_atoms": 32, "positions_from_the_learned_potential_A": [[-2.06, 6.19, 6.61], [2.06, 4.36, 6.64], [-2.07, 3.89, 6.64], [-0.0, 8.25, 8.33], [-0.0, 4.12, 8.33], [0.0, 6.19, 9.95], [-0.0, 2.06, 9.95], [2.06, 2.06, 11.3], [-2.06, 2.06, 11.3], [2.06, 4.13, 12.66], [-2.06, 4.13, 12.66], [0.0, 0.0, 14.26], [0.0, 4.13, 14.26], [0.0, 6.19, 15.87], [0.0, 2.06, 15.87], [2.06, 2.06, 17.23], [-2.06, 2.06, 17.23], [2.06, 4.13, 18.59], [-2.06, 4.13, 18.59], [0.0, 0.0, 20.19], [0.0, 4.13, 20.19], [0.0, 6.19, 21.79], [0.0, 2.06, 21.79], [2.06, 2.06, 23.16], [-2.06, 2.06, 23.16], [2.06, 4.13, 24.5], [-2.07, 4.13, 24.51], [4.12, 4.13, 26.13], [-0.0, 4.13, 26.12], [-0.25, 6.19, 27.8], [0.24, 2.06, 27.8], [2.06, 6.19, 27.98], [-0.02, 6.18, 47.15], [-1.05, 5.15, 45.13], [1.01, 3.08, 45.13], [-2.08, 4.12, 43.13], [-0.02, 6.18, 40.79], [-1.05, 3.09, 38.79], [1.02, 5.15, 38.78], [-2.08, 4.11, 36.77], [-0.01, 6.19, 34.45], [-1.05, 5.15, 32.44], [1.01, 3.1, 32.45], [-2.13, 4.17, 30.41], [-0.02, 2.05, 47.15], [3.08, 5.15, 45.13], [1.01, 7.21, 45.13], [2.05, 4.12, 43.13], [-0.02, 2.05, 40.79], [3.08, 3.09, 38.79], [1.02, 1.03, 38.78], [2.05, 4.11, 36.77], [-0.03, 2.06, 34.45], [3.08, 5.16, 32.43], [1.01, 7.22, 32.43], [2.08, 4.09, 30.42]], "relaxed_positions_A": [[-2.06, 6.19, 6.61], [2.06, 4.36, 6.64], [-2.07, 3.89, 6.64], [-0.0, 8.25, 8.33], [-0.0, 4.12, 8.33], [0.0, 6.19, 9.95], [-0.0, 2.06, 9.95], [2.06, 2.06, 11.3], [-2.06, 2.06, 11.3], [2.06, 4.13, 12.66], [-2.06, 4.13, 12.66], [0.0, 0.0, 14.26], [0.0, 4.13, 14.26], [0.0, 6.19, 15.87], [0.0, 2.06, 15.87], [2.06, 2.06, 17.23], [-2.06, 2.06, 17.23], [2.06, 4.13, 18.59], [-2.06, 4.13, 18.59], [0.0, 0.0, 20.19], [0.0, 4.13, 20.19], [0.0, 6.19, 21.79], [0.0, 2.06, 21.79], [2.06, 2.06, 23.16], [-2.06, 2.06, 23.16], [2.06, 4.13, 24.51], [-2.07, 4.13, 24.51], [4.13, 4.13, 26.11], [-0.0, 4.13, 26.11], [-0.24, 6.19, 27.81], [0.23, 2.06, 27.81], [2.06, 6.19, 27.92], [-0.02, 6.19, 47.18], [-1.05, 5.16, 45.16], [1.01, 3.09, 45.16], [-2.08, 4.13, 43.15], [-0.02, 6.19, 40.81], [-1.05, 3.1, 38.81], [1.02, 5.16, 38.8], [-2.08, 4.12, 36.8], [-0.0, 6.19, 34.46], [-1.04, 5.16, 32.46], [1.01, 3.09, 32.46], [-2.12, 4.18, 30.45], [-0.02, 2.06, 47.18], [3.08, 5.16, 45.16], [1.01, 7.22, 45.16], [2.05, 4.13, 43.15], [-0.02, 2.06, 40.81], [3.08, 3.1, 38.81], [1.02, 1.03, 38.8], [2.05, 4.12, 36.8], [-0.03, 2.06, 34.47], [3.07, 5.15, 32.45], [1.02, 7.22, 32.45], [2.08, 4.07, 30.45]], "largest_force_eV_per_A": 0.026}, "notes_on_the_results": {"warnings": ["InGaAs₂'s bare levels, and so the dipole, are those of its partly filled plane, and may be far from a real surface's. So may the line-up, where the crystals hardly bond.", "Alone, the slab of InGaAs₂ has rearranged, moving an atom of Ga by 1.2 Å, much as in the joined cell. Its bare levels are that slab's, and the work is measured against it.", "The calculated cell of AuBr differs in shape from its measured one by over 5%, so the fit and the strains may not be the real crystal's."]}, "run_times": ["structure search with the learned potential PET-MAD and D3 (56 atoms): 113 s on 16 vCPUs (AMD EPYC).", "r²SCAN+rVV10 potentials and edges of a bulk crystal in our DFT code, 2 runs (4 to 8 atoms): 5 to 6 s each on 16 vCPUs (AMD EPYC).", "HSE06 band edges of a bulk crystal in our DFT code, 2 runs (4 to 8 atoms): 7 to 9 s each on 16 vCPUs (AMD EPYC).", "r²SCAN+rVV10 relaxation of a slab in our DFT code, 5 runs (24 to 56 atoms): 29 to 152 s each on 16 vCPUs (Intel Xeon).", "r²SCAN+rVV10 single point of a slab in our DFT code, 5 runs (24 to 56 atoms): 21 to 122 s each on 16 vCPUs (Intel Xeon)."]}